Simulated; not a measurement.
{"formula": "La2MgSn", "space_group": "Fm-3m", "property": "Mössbauer parameters", "of": {"nucleus": "119Sn"}, "method": {"name": "r²SCAN", "program": "dft", "known_error": "In our tests its isomer shifts missed 27 measured ones by 0.12 mm/s on average, and its splittings were typically a quarter off, and too large for tin(II)."}, "notes": ["The parameters are for atoms at rest. Velocities are for the γ ray of 23.87 keV.", "The isomer shift is against CaSnO₃ or SnO₂, from the density at the nucleus by a straight line that is fitted to the measured shifts of 27 sites. How well it ranks similar crystals hasn't been tested.", "The values leave out spin–orbit coupling."], "caution": "The crystal's structure or ground state is in some doubt; see the notes after the results.", "values": {"sites": {"Sn": {"isomer_shift_mm_per_s": 2.0, "quadrupole_splitting_mm_per_s": 0}}}, "structure": {"cell": {"a": 7.884}, "sites": [["La", "8c", 0.25, 0.25, 0.25], ["Mg", "4a", 0, 0, 0], ["Sn", "4b", 0.5, 0.5, 0.5]], "relaxed_in": "r²SCAN", "starting_structure": "a calculated one from the Alexandria database"}, "ground_state": {"method": "r²SCAN", "program": "dft", "energy_above_hull_meV_per_atom": 98, "magnetic_order": "none"}, "notes_on_the_results": {"notes": ["By Löwdin's projections, Sn's valence shell holds 1.44 s and 3.08 p electrons. These counts move charge from anions to cations, so they compare only between sites with like neighbours, and to about 0.03 electron. In a few test crystals an s electron was worth about +3.6 mm/s of shift, and a p electron −0.4.", "The remaining notes are on the crystal's structure and ground state.", "Another structure of this formula, one from Alexandria in space group P4/mmm, lies 27 meV per atom below the crystal."]}, "run_times": {"this_property": ["r²SCAN single point with electric field gradients, 2 runs (4 atoms): 17 s (15×15×15 k-mesh) and 31 s (20×20×20 k-mesh) on 4 vCPUs (Intel Xeon).", "r²SCAN single point (4 atoms, 12×12×12 k-mesh): 11 s on 4 vCPUs (Intel Xeon).", "Together these used 3.9 vCPU-minutes."]}}